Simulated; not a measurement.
{"material": "IrSn on GaN(000-1)", "family": "contacts to nitride semiconductors", "design": {"semiconductor": "GaN", "face": "(000-1)", "contact": "IrSn"}, "name": "IrSn on GaN(000-1)", "semiconductor": "GaN", "semiconductor_face": "(000-1)", "contact": "IrSn", "contact_structure": "relaxed from COD 1522618", "contact_space_group": "P6_3/mmc", "spin": "none, so any magnetic order is left out", "terminating_element": null, "segregated_element": null, "method": "Periodic cells of alternating semiconductor and contact, each with two interfaces and its own orientation of the contact, which takes the strain. The learned potential PET-MAD chose each cell's endings and arrangement. Our DFT code then relaxed all but the semiconductor's middle in r²SCAN (PAW, 480 eV). A barrier joins r²SCAN's Fermi level to the bulk's HSE06 band edges through the electrostatic potential in that middle, with spin–orbit coupling in the valence edge. It is the named face's, and the interface energy is the mean of that face's and the opposite one's. The interface energy is against the bulk semiconductor and the strained contact, whose strain energy is the learned potential's, at the chemical potentials given, which are in the middle of any range that is left free, and against the pure element for any added atoms. That with no reservoir has each cell at the potentials that favour it least, of those that the two crystals allow. A relaxation has settled once its forces are under 0.12 eV/Å and the next step promises under 0.03 eV, or once they are under 0.35 eV/Å and two steps have gained under 0.03 eV.", "check_against_measurements": {"summary": "This method failed its comparison with measurements on such contacts. Against published electron barriers of 13 contacts on GaN and AlN, it was 1.16 eV off (root mean square), though studies of n-type and p-type layers differ by more than that among themselves. Within one study, the difference between two contacts was 1.00 eV off, which is worse than the 0.42 eV of predicting none. AlGaN₂, BN, most compounds and interface energies are unchecked. That comparison came before the search was made to favour stoichiometric faces, and a rerun of most of its cases was still worse than predicting none. The calculated gaps of GaN and AlN are 3.15 and 5.61 eV, against a measured 3.43 (Liu et al., MRS Proceedings) and 6.02 (Physical Review B 82, 075208, 2010). So these values are this method's, and aren't known to be a real contact's.", "properties": {}}, "notes": ["on this polar face the barrier is rough, as the potential's slope in the semiconductor's middle is followed in a straight line to the face", "every interface is clean and at 0 K; the search lets the outer 3 to 4 Å of each crystal mix, which for a reactive metal can take up most or all of the contact, as that may be only 11 Å thick", "the search is short and can miss the lowest arrangement, and the barriers have no image lowering or band bending", "the k-mesh is shifted to leave out the zone's centre, so states at a band's very edge aren't sampled; a negative barrier means that the Fermi level lies in the band, and its size is rough", "VASP supplied the band edges' small steps from the k-mesh to the true extrema, and the spin–orbit shift", "in choosing the cells, any more or less N than a stoichiometric face has was priced at whichever end of the semiconductor's range of chemical potentials favours it least", "the search could add or remove outer atoms, so the element that meets the contact needn't be the one that usually ends this face"], "electron_barrier_eV": 1.35, "hole_barrier_eV": 1.81, "hse06_band_gap_eV": 3.15, "interface_energy_J_per_m2": 1.44, "interface_energy_with_no_reservoir_J_per_m2": 1.65, "values_are": "means over the cells", "cells_without_a_result": 0, "barrier_standard_error_eV": 0.3, "barrier_standard_error_is": "from these cells' scatter", "chemical_potentials_against_the_elements_eV": {"Ga": -0.65, "N": -0.65, "Ir": -0.32, "Sn": -0.32}, "cells": [{"contact_face": "(10-10)", "contact_strains_percent": [6.6, -2.0], "area_angstrom2": 70.4, "formula": "Ga72Ir24N72Sn27", "electron_barrier_eV": 1.65, "hole_barrier_eV": 1.51, "interface_energy_J_per_m2": 1.61, "rough_electron_barrier_at_the_opposite_face_eV": 1.1, "k_mesh": [6, 2, 1], "largest_force_eV_per_angstrom": 0.029, "relaxation_settled": true, "thickest_mixed_layer_angstrom": 0.0, "contact_atoms": 51, "contact_atoms_over_3.6_angstrom_from_the_semiconductors": 36, "structure_from_the_learned_potential": {"lattice_angstrom": [[4.783, 2.761, 0.0], [-6.377, 11.045, 0.0], [-0.402, 1.648, 38.021]], "species": ["Sn", "Sn", "Sn", "Ir", "Ir", "Ir", "Ir", "Ir", "Ir", "Sn", "Sn", "Sn", "Ga", "Ga", "Ga", "Ga", "Ga", "N", "Ga", "Ga", "N", "N", "N", "N", "N", "N", "Ga", "N", "Ga", "Ga", "Ga", "Ga", "Ga", "Ga", "Ga", "N", "Ga", "N", "N", "N", "N", "N", "N", "N", "Ga", "Ga", "Ga", "Ga", "Ga", "Ga", "Ga", "Ga", "N", "N", "N", "N", "N", "N", "N", "N", "Ga", "Ga", "Ga", "Ga", "Ga", "Ga", "Ga", "Ga", "N", "N", "N", "N", "N", "N", "N", "N", "Ga", "Ga", "Ga", "Ga", "Ga", "Ga", "Ga", "Ga", "N", "N", "N", "N", "N", "N", "N", "N", "Ga", "Ga", "Ga", "Ga", "Ga", "Ga", "Ga", "Ga", "N", "N", "N", "N", "N", "N", "N", "N", "Ga", "Ga", "Ga", "Ga", "Ga", "Ga", "Ga", "Ga", "N", "N", "N", "N", "N", "N", "N", "N", "Ga", "Ga", "Ga", "Ga", "Ga", "Ga", "Ga", "Ga", "N", "N", "N", "N", "N", "N", "N", "N", "Ga", "Ga", "Ga", "Ga", "Ga", "Ga", "Ga", "Ga", "N", "N", "N", "N", "N", "N", "N", "N", "Sn", "Sn", "Sn", "Sn", "Sn", "Sn", "Ir", "Ir", "Ir", "Ir", "Ir", "Ir", "Sn", "Sn", "Sn", "Sn", "Sn", "Sn", "Ir", "Ir", "Ir", "Ir", "Ir", "Ir", "Sn", "Sn", "Sn", "Sn", "Sn", "Sn", "Ir", "Ir", "Ir", "Ir", "Ir", "Ir", "Sn", "Sn", "Sn"], "cartesian_positions_angstrom": [[3.065, 2.991, -14.494], [0.948, 6.658, -14.495], [-1.195, 10.342, -14.576], [-3.352, 11.444, -13.362], [-1.319, 7.922, -13.359], [3.184, 5.504, -13.365], [-1.21, 12.886, -13.221], [1.0, 9.055, -13.227], [0.97, 4.23, -13.013], [0.724, 1.63, -13.039], [-1.407, 5.313, -13.036], [-3.666, 8.915, -12.954], [-3.196, 11.115, -10.808], [-1.533, 8.235, -10.807], [3.179, 5.512, -10.795], [1.544, 8.32, -10.742], [-1.586, 13.738, -10.739], [-3.16, 9.216, -10.121], [1.575, 2.862, -10.652], [0.083, 5.449, -10.653], [1.584, 0.95, -10.083], [-1.57, 6.412, -10.084], [3.223, 3.673, -10.082], [1.608, 6.47, -10.083], [-1.612, 11.943, -10.011], [-0.024, 9.194, -10.013], [-4.809, 8.266, -10.52], [-0.039, 3.655, -9.968], [1.59, 0.925, -8.109], [-1.589, 6.432, -8.109], [3.196, 3.682, -8.101], [1.602, 6.444, -8.102], [-1.61, 11.967, -8.05], [-0.003, 9.185, -8.052], [-0.015, 3.67, -8.038], [-4.773, 8.285, -7.484], [-3.169, 9.212, -8.111], [0.004, 5.528, -7.466], [1.604, 2.757, -7.465], [-3.201, 11.039, -7.47], [-1.602, 8.271, -7.471], [0.002, 0.004, -7.466], [-3.181, 5.517, -7.467], [3.172, 5.51, -7.452], [-4.778, 8.285, -5.507], [-3.193, 11.042, -5.502], [-3.183, 5.52, -5.503], [-1.597, 8.279, -5.503], [-1.599, 2.757, -5.495], [0.002, 5.526, -5.504], [0.001, 0.004, -5.502], [1.6, 2.759, -5.504], [-1.594, 11.964, -4.884], [-4.782, 11.964, -4.874], [-0.0, 9.203, -4.884], [-3.188, 9.202, -4.877], [1.593, 6.443, -4.871], [-1.594, 6.442, -4.874], [3.189, 3.679, -4.871], [0.001, 3.681, -4.88], [-1.594, 11.965, -2.917], [-4.783, 11.965, -2.917], [0.0, 9.204, -2.917], [-3.188, 9.204, -2.917], [1.594, 6.443, -2.917], [-1.594, 6.443, -2.917], [3.188, 3.682, -2.917], [0.0, 3.682, -2.917], [-4.783, 8.284, -2.277], [-3.188, 11.045, -2.277], [-3.188, 5.522, -2.277], [-1.594, 8.284, -2.277], [-1.594, 2.761, -2.277], [0.0, 5.522, -2.277], [0.0, 0.0, -2.277], [1.594, 2.761, -2.277], [-4.783, 8.284, -0.32], [-3.188, 11.045, -0.32], [-3.188, 5.522, -0.32], [-1.594, 8.284, -0.32], [-1.594, 2.761, -0.32], [0.0, 5.522, -0.32], [0.0, 0.0, -0.32], [1.594, 2.761, -0.32], [-1.594, 11.965, 0.32], [-4.783, 11.965, 0.32], [0.0, 9.204, 0.32], [-3.188, 9.204, 0.32], [1.594, 6.443, 0.32], [-1.594, 6.443, 0.32], [3.188, 3.682, 0.32], [0.0, 3.682, 0.32], [-1.594, 11.965, 2.277], [-4.783, 11.965, 2.277], [0.0, 9.204, 2.277], [-3.188, 9.204, 2.277], [1.594, 6.443, 2.277], [-1.594, 6.443, 2.277], [3.188, 3.682, 2.277], [0.0, 3.682, 2.277], [-4.783, 8.284, 2.917], [-3.188, 11.045, 2.917], [-3.188, 5.522, 2.917], [-1.594, 8.284, 2.917], [-1.594, 2.761, 2.917], [0.0, 5.522, 2.917], [0.0, 0.0, 2.917], [1.594, 2.761, 2.917], [-4.776, 8.276, 4.855], [-3.184, 11.05, 4.864], [-3.183, 5.522, 4.876], [-1.586, 8.272, 4.864], [-1.594, 2.769, 4.876], [-0.003, 5.522, 4.894], [-0.006, 0.013, 4.855], [1.587, 2.777, 4.864], [-1.578, 11.977, 5.463], [-4.789, 11.982, 5.472], [0.002, 9.194, 5.511], [-3.18, 9.194, 5.472], [1.596, 6.446, 5.535], [-1.6, 6.442, 5.551], [3.179, 3.691, 5.513], [-0.005, 3.679, 5.552], [-3.177, 9.184, 7.408], [1.58, 0.947, 7.409], [-1.55, 11.995, 7.4], [1.599, 6.448, 7.493], [3.179, 3.688, 7.465], [-0.003, 9.198, 7.463], [-1.618, 6.453, 7.522], [-0.006, 3.661, 7.523], [-3.177, 11.055, 7.898], [-4.761, 8.276, 8.057], [-0.004, 5.524, 8.11], [0.002, 0.027, 8.058], [1.563, 8.278, 8.182], [3.166, 5.504, 8.184], [-1.598, 8.312, 8.149], [1.614, 2.75, 8.152], [-3.071, 11.117, 9.769], [0.042, 5.551, 10.034], [-1.583, 13.774, 10.022], [-0.026, 11.079, 10.021], [1.504, 8.276, 10.166], [3.134, 5.457, 10.17], [-1.628, 8.406, 10.124], [1.679, 2.68, 10.128], [-1.595, 11.969, 10.542], [-1.622, 6.504, 10.582], [0.035, 3.635, 10.59], [1.577, 6.439, 10.862], [-4.71, 11.851, 10.627], [-3.256, 9.332, 10.626], [-0.05, 9.302, 10.875], [3.244, 3.597, 10.878], [-4.052, 10.554, 12.197], [-1.492, 6.308, 12.634], [-0.073, 3.86, 12.643], [3.58, 2.961, 13.157], [-0.444, 9.914, 13.151], [1.579, 6.445, 13.633], [-2.735, 11.308, 14.258], [-5.33, 9.823, 14.253], [-3.126, 6.247, 14.607], [-0.949, 2.48, 14.62], [-0.691, 7.662, 14.653], [1.507, 3.86, 14.656], [1.36, 1.254, 15.407], [-0.833, 5.057, 15.758], [-3.025, 8.849, 15.41], [2.626, 4.686, 16.992], [0.559, 8.272, 16.986], [-1.619, 11.986, 16.732], [-2.006, 4.404, 18.082], [-4.146, 8.102, 17.782], [0.127, 0.699, 17.775], [0.375, 5.774, 18.03], [-1.753, 9.455, 17.751], [2.5, 2.084, 17.744], [0.304, 3.184, 18.916], [-1.905, 7.009, 18.917], [-3.99, 10.62, 18.826], [1.531, 6.436, 20.338], [-0.586, 10.134, 20.113], [3.676, 2.756, 20.107], [-3.104, 6.248, 21.2], [-5.215, 9.907, 21.141], [-0.954, 2.523, 21.202], [-0.722, 7.625, 21.286], [-2.836, 11.277, 21.181], [1.439, 3.883, 21.282], [-0.831, 5.072, 22.247], [-3.006, 8.759, 22.276], [1.272, 1.345, 22.276]]}, "structure_relaxed_in_r2scan": {"lattice_angstrom": [[4.783, 2.761, 0.0], [-6.377, 11.045, 0.0], [-0.468, 1.599, 38.101]], "species": ["Sn", "Sn", "Sn", "Ir", "Ir", "Ir", "Ir", "Ir", "Ir", "Sn", "Sn", "Sn", "Ga", "Ga", "Ga", "Ga", "Ga", "N", "Ga", "Ga", "N", "N", "N", "N", "N", "N", "Ga", "N", "Ga", "Ga", "Ga", "Ga", "Ga", "Ga", "Ga", "N", "Ga", "N", "N", "N", "N", "N", "N", "N", "Ga", "Ga", "Ga", "Ga", "Ga", "Ga", "Ga", "Ga", "N", "N", "N", "N", "N", "N", "N", "N", "Ga", "Ga", "Ga", "Ga", "Ga", "Ga", "Ga", "Ga", "N", "N", "N", "N", "N", "N", "N", "N", "Ga", "Ga", "Ga", "Ga", "Ga", "Ga", "Ga", "Ga", "N", "N", "N", "N", "N", "N", "N", "N", "Ga", "Ga", "Ga", "Ga", "Ga", "Ga", "Ga", "Ga", "N", "N", "N", "N", "N", "N", "N", "N", "Ga", "Ga", "Ga", "Ga", "Ga", "Ga", "Ga", "Ga", "N", "N", "N", "N", "N", "N", "N", "N", "Ga", "Ga", "Ga", "Ga", "Ga", "Ga", "Ga", "Ga", "N", "N", "N", "N", "N", "N", "N", "N", "Ga", "Ga", "Ga", "Ga", "Ga", "Ga", "Ga", "Ga", "N", "N", "N", "N", "N", "N", "N", "N", "Sn", "Sn", "Sn", "Sn", "Sn", "Sn", "Ir", "Ir", "Ir", "Ir", "Ir", "Ir", "Sn", "Sn", "Sn", "Sn", "Sn", "Sn", "Ir", "Ir", "Ir", "Ir", "Ir", "Ir", "Sn", "Sn", "Sn", "Sn", "Sn", "Sn", "Ir", "Ir", "Ir", "Ir", "Ir", "Ir", "Sn", "Sn", "Sn"], "cartesian_positions_angstrom": [[3.094, 3.056, -14.504], [1.008, 6.667, -14.502], [-1.13, 10.388, -14.558], [-3.294, 11.478, -13.383], [-1.269, 7.97, -13.382], [3.273, 5.567, -13.425], [-1.174, 12.942, -13.255], [1.06, 9.074, -13.257], [1.051, 4.284, -12.964], [0.792, 1.684, -13.031], [-1.33, 5.36, -13.032], [-3.631, 8.945, -12.96], [-3.186, 11.142, -10.832], [-1.509, 8.237, -10.832], [3.148, 5.498, -10.847], [1.542, 8.326, -10.775], [-1.584, 13.74, -10.774], [-3.145, 9.229, -10.143], [1.561, 2.88, -10.647], [0.086, 5.434, -10.646], [1.583, 0.952, -10.097], [-1.572, 6.417, -10.096], [3.223, 3.669, -10.079], [1.6, 6.479, -10.08], [-1.605, 11.952, -10.005], [-0.017, 9.201, -10.006], [-4.802, 8.273, -10.513], [-0.073, 3.639, -9.956], [1.588, 0.927, -8.129], [-1.591, 6.434, -8.128], [3.196, 3.684, -8.115], [1.6, 6.448, -8.115], [-1.609, 11.973, -8.06], [-0.001, 9.187, -8.06], [-0.027, 3.666, -8.045], [-4.769, 8.291, -7.481], [-3.165, 9.217, -8.131], [-0.0, 5.53, -7.464], [1.6, 2.757, -7.464], [-3.202, 11.041, -7.469], [-1.604, 8.274, -7.47], [0.003, 0.008, -7.461], [-3.18, 5.521, -7.461], [3.162, 5.507, -7.44], [-4.778, 8.286, -5.513], [-3.196, 11.042, -5.508], [-3.184, 5.52, -5.506], [-1.601, 8.278, -5.509], [-1.606, 2.754, -5.496], [-0.001, 5.526, -5.51], [-0.0, 0.005, -5.506], [1.597, 2.758, -5.51], [-1.595, 11.963, -4.881], [-4.783, 11.965, -4.87], [-0.002, 9.204, -4.881], [-3.188, 9.204, -4.873], [1.59, 6.445, -4.866], [-1.595, 6.443, -4.87], [3.188, 3.677, -4.866], [-0.002, 3.68, -4.877], [-1.594, 11.965, -2.917], [-4.783, 11.965, -2.917], [0.0, 9.204, -2.917], [-3.188, 9.204, -2.917], [1.594, 6.443, -2.917], [-1.594, 6.443, -2.917], [3.188, 3.682, -2.917], [0.0, 3.682, -2.917], [-4.783, 8.284, -2.277], [-3.188, 11.045, -2.277], [-3.188, 5.522, -2.277], [-1.594, 8.284, -2.277], [-1.594, 2.761, -2.277], [0.0, 5.522, -2.277], [0.0, 0.0, -2.277], [1.594, 2.761, -2.277], [-4.783, 8.284, -0.32], [-3.188, 11.045, -0.32], [-3.188, 5.522, -0.32], [-1.594, 8.284, -0.32], [-1.594, 2.761, -0.32], [0.0, 5.522, -0.32], [0.0, 0.0, -0.32], [1.594, 2.761, -0.32], [-1.594, 11.965, 0.32], [-4.783, 11.965, 0.32], [0.0, 9.204, 0.32], [-3.188, 9.204, 0.32], [1.594, 6.443, 0.32], [-1.594, 6.443, 0.32], [3.188, 3.682, 0.32], [0.0, 3.682, 0.32], [-1.594, 11.965, 2.277], [-4.783, 11.965, 2.277], [0.0, 9.204, 2.277], [-3.188, 9.204, 2.277], [1.594, 6.443, 2.277], [-1.594, 6.443, 2.277], [3.188, 3.682, 2.277], [0.0, 3.682, 2.277], [-4.783, 8.284, 2.917], [-3.188, 11.045, 2.917], [-3.188, 5.522, 2.917], [-1.594, 8.284, 2.917], [-1.594, 2.761, 2.917], [0.0, 5.522, 2.917], [0.0, 0.0, 2.917], [1.594, 2.761, 2.917], [-4.776, 8.274, 4.86], [-3.184, 11.048, 4.869], [-3.185, 5.52, 4.881], [-1.587, 8.27, 4.868], [-1.596, 2.767, 4.881], [-0.005, 5.521, 4.9], [-0.006, 0.012, 4.86], [1.585, 2.775, 4.868], [-1.577, 11.976, 5.463], [-4.787, 11.981, 5.47], [0.001, 9.194, 5.508], [-3.178, 9.194, 5.47], [1.596, 6.445, 5.535], [-1.601, 6.442, 5.55], [3.179, 3.689, 5.508], [-0.005, 3.678, 5.55], [-3.176, 9.184, 7.411], [1.58, 0.944, 7.412], [-1.551, 11.993, 7.405], [1.598, 6.447, 7.5], [3.178, 3.686, 7.466], [-0.003, 9.196, 7.465], [-1.619, 6.453, 7.529], [-0.005, 3.658, 7.529], [-3.176, 11.054, 7.9], [-4.761, 8.276, 8.05], [-0.006, 5.521, 8.108], [0.002, 0.026, 8.051], [1.564, 8.28, 8.176], [3.168, 5.501, 8.177], [-1.599, 8.312, 8.149], [1.614, 2.746, 8.15], [-3.072, 11.115, 9.776], [0.039, 5.548, 10.037], [-1.586, 13.772, 10.023], [-0.028, 11.073, 10.021], [1.499, 8.274, 10.17], [3.13, 5.45, 10.171], [-1.629, 8.408, 10.134], [1.682, 2.673, 10.135], [-1.594, 11.968, 10.54], [-1.627, 6.507, 10.591], [0.036, 3.626, 10.593], [1.577, 6.436, 10.832], [-4.709, 11.842, 10.634], [-3.261, 9.334, 10.634], [-0.052, 9.301, 10.868], [3.244, 3.593, 10.87], [-4.058, 10.546, 12.21], [-1.478, 6.296, 12.64], [-0.074, 3.864, 12.641], [3.578, 2.958, 13.178], [-0.439, 9.914, 13.174], [1.566, 6.432, 13.729], [-2.722, 11.321, 14.246], [-5.338, 9.81, 14.27], [-3.12, 6.242, 14.602], [-0.943, 2.474, 14.605], [-0.723, 7.681, 14.655], [1.5, 3.827, 14.659], [1.376, 1.218, 15.466], [-0.83, 5.054, 15.779], [-3.045, 8.876, 15.469], [2.641, 4.628, 16.974], [0.526, 8.294, 16.974], [-1.629, 11.964, 16.772], [-2.039, 4.368, 18.054], [-4.155, 8.095, 17.857], [0.13, 0.671, 17.849], [0.391, 5.772, 18.035], [-1.777, 9.449, 17.842], [2.493, 2.056, 17.834], [0.265, 3.196, 18.955], [-1.901, 6.947, 18.958], [-4.007, 10.598, 18.918], [1.55, 6.441, 20.362], [-0.582, 10.141, 20.185], [3.69, 2.742, 20.179], [-3.104, 6.253, 21.284], [-5.193, 9.91, 21.256], [-0.939, 2.501, 21.28], [-0.718, 7.62, 21.318], [-2.83, 11.275, 21.29], [1.439, 3.887, 21.316], [-0.822, 5.069, 22.295], [-2.986, 8.747, 22.346], [1.278, 1.36, 22.345]]}}, {"contact_face": "(0001)", "contact_strains_percent": [5.7, 5.7], "area_angstrom2": 61.6, "formula": "Ga64Ir20N63Sn26", "electron_barrier_eV": 1.05, "hole_barrier_eV": 2.1, "interface_energy_J_per_m2": 1.26, "rough_electron_barrier_at_the_opposite_face_eV": 0.84, "k_mesh": [4, 4, 1], "largest_force_eV_per_angstrom": 0.096, "relaxation_settled": true, "thickest_mixed_layer_angstrom": 0.0, "contact_atoms": 46, "contact_atoms_over_3.6_angstrom_from_the_semiconductors": 32, "structure_from_the_learned_potential": {"lattice_angstrom": [[6.377, 5.523, 0.0], [-7.971, 2.761, 0.0], [-3.941, 0.492, 39.71]], "species": ["Sn", "Sn", "Sn", "Sn", "Ir", "Ir", "Ir", "Ir", "Sn", "Sn", "Sn", "Sn", "Sn", "Ga", "Ga", "Ga", "N", "Ga", "Ga", "Ga", "Ga", "N", "N", "N", "N", "N", "N", "Ga", "Ga", "Ga", "Ga", "Ga", "Ga", "N", "N", "N", "N", "N", "N", "N", "Ga", "Ga", "Ga", "Ga", "Ga", "Ga", "Ga", "Ga", "N", "N", "N", "N", "N", "N", "N", "Ga", "Ga", "Ga", "Ga", "Ga", "Ga", "Ga", "N", "N", "N", "N", "N", "N", "N", "Ga", "Ga", "Ga", "Ga", "Ga", "Ga", "Ga", "N", "N", "N", "N", "N", "N", "N", "Ga", "Ga", "Ga", "Ga", "Ga", "Ga", "Ga", "N", "N", "N", "N", "N", "N", "N", "Ga", "Ga", "Ga", "Ga", "Ga", "Ga", "Ga", "N", "N", "N", "N", "N", "N", "N", "Ga", "Ga", "Ga", "Ga", "Ga", "Ga", "Ga", "N", "N", "N", "N", "N", "N", "N", "Ga", "Ga", "Ga", "Ga", "Ga", "Ga", "Ga", "N", "N", "N", "N", "N", "N", "N", "Ga", "Sn", "Sn", "Ir", "Sn", "Sn", "Sn", "Ir", "Ir", "Ir", "Sn", "Sn", "Sn", "Sn", "Ir", "Ir", "Ir", "Ir", "Sn", "Sn", "Sn", "Sn", "Ir", "Ir", "Ir", "Ir", "Sn", "Sn", "Sn", "Sn", "Ir", "Ir", "Ir", "Ir"], "cartesian_positions_angstrom": [[-3.215, 5.531, -16.113], [0.833, 4.231, -15.998], [-6.379, 2.655, -15.993], [-2.524, 1.412, -15.979], [-0.024, 1.845, -14.945], [3.344, 4.672, -14.384], [-0.893, 5.817, -14.449], [-4.152, 3.358, -14.39], [1.54, 6.446, -13.468], [1.928, 2.47, -13.365], [-1.532, 3.231, -13.365], [5.911, 5.375, -13.359], [-3.206, 5.528, -13.061], [1.61, 2.751, -10.743], [-1.599, 2.776, -10.744], [6.367, 5.509, -10.744], [1.602, 6.442, -10.117], [-3.188, 5.518, -10.537], [-0.012, 5.52, -10.659], [-4.77, 2.775, -10.722], [3.2, 5.498, -10.714], [-6.372, 3.655, -10.086], [0.016, 3.687, -10.077], [-1.613, 0.926, -10.086], [-3.205, 3.651, -10.025], [3.172, 3.704, -10.024], [-1.564, 6.441, -10.02], [-6.378, 3.673, -8.101], [0.005, 3.675, -8.092], [-1.597, 0.921, -8.101], [-3.193, 3.662, -8.061], [-1.581, 6.445, -8.053], [3.176, 3.689, -8.06], [-4.793, 2.749, -7.469], [3.187, 5.531, -7.469], [0.015, 5.515, -7.472], [-1.588, 2.756, -7.473], [1.59, 2.749, -7.472], [-0.004, 0.005, -7.474], [-3.19, 5.518, -7.474], [1.599, 6.442, -8.087], [-4.787, 2.759, -5.496], [-3.187, 5.521, -5.498], [-1.591, 2.76, -5.5], [0.005, 5.518, -5.496], [-0.0, 0.003, -5.501], [1.594, 2.757, -5.5], [3.191, 5.526, -5.496], [-6.378, 3.68, -4.879], [3.188, 3.681, -4.884], [-3.189, 3.679, -4.884], [-1.592, 6.443, -4.886], [-1.593, 0.921, -4.88], [0.001, 3.679, -4.881], [1.594, 6.441, -4.878], [-6.377, 3.682, -2.917], [3.188, 3.682, -2.917], [-3.188, 3.682, -2.917], [-1.594, 6.443, -2.917], [-1.594, 0.92, -2.917], [0.0, 3.682, -2.917], [1.594, 6.443, -2.917], [-4.783, 2.761, -2.277], [-3.188, 5.522, -2.277], [-1.594, 2.761, -2.277], [0.0, 5.522, -2.277], [0.0, 0.0, -2.277], [1.594, 2.761, -2.277], [3.188, 5.522, -2.277], [-4.783, 2.761, -0.32], [-3.188, 5.522, -0.32], [-1.594, 2.761, -0.32], [0.0, 5.522, -0.32], [0.0, 0.0, -0.32], [1.594, 2.761, -0.32], [3.188, 5.522, -0.32], [-6.377, 3.682, 0.32], [3.188, 3.682, 0.32], [-3.188, 3.682, 0.32], [-1.594, 6.443, 0.32], [-1.594, 0.92, 0.32], [0.0, 3.682, 0.32], [1.594, 6.443, 0.32], [-6.377, 3.682, 2.277], [3.188, 3.682, 2.277], [-3.188, 3.682, 2.277], [-1.594, 6.443, 2.277], [-1.594, 0.92, 2.277], [0.0, 3.682, 2.277], [1.594, 6.443, 2.277], [-4.783, 2.761, 2.917], [-3.188, 5.522, 2.917], [-1.594, 2.761, 2.917], [0.0, 5.522, 2.917], [0.0, 0.0, 2.917], [1.594, 2.761, 2.917], [3.188, 5.522, 2.917], [-4.78, 2.763, 4.866], [-3.184, 5.525, 4.865], [-1.594, 2.764, 4.865], [-0.001, 5.525, 4.866], [0.001, 0.005, 4.868], [1.594, 2.762, 4.865], [3.188, 5.528, 4.863], [-6.372, 3.681, 5.513], [3.19, 3.686, 5.495], [-3.187, 3.683, 5.512], [-1.592, 6.448, 5.513], [-1.597, 0.924, 5.513], [-0.001, 3.683, 5.511], [1.591, 6.444, 5.514], [3.191, 3.69, 7.432], [1.585, 6.437, 7.459], [-0.004, 3.68, 7.458], [-3.177, 3.683, 7.459], [-6.362, 3.68, 7.46], [-1.606, 0.933, 7.46], [-1.593, 6.459, 7.46], [1.604, 2.765, 8.077], [-3.191, 5.533, 8.08], [-0.005, 0.027, 8.101], [3.176, 5.52, 8.104], [-0.014, 5.517, 8.118], [-4.762, 2.75, 8.118], [-1.591, 2.765, 8.125], [1.637, 2.76, 10.007], [-3.193, 5.564, 10.013], [-0.02, 0.076, 10.039], [3.142, 5.502, 10.049], [-4.72, 2.729, 10.063], [-0.038, 5.496, 10.067], [-1.584, 2.763, 10.085], [-6.318, 3.67, 10.638], [-1.607, 6.523, 10.644], [3.196, 3.677, 10.712], [0.036, 3.622, 10.71], [-3.128, 3.745, 10.716], [-1.678, 0.938, 10.723], [1.532, 6.401, 10.742], [1.244, 6.171, 12.7], [-1.872, 6.945, 12.747], [-5.852, 3.738, 12.744], [3.277, 3.616, 12.831], [0.511, 3.372, 12.858], [-2.947, 4.244, 12.875], [4.106, 6.29, 12.885], [-4.061, 2.305, 14.196], [-0.686, 5.185, 14.228], [-0.022, 0.963, 14.235], [-1.574, 2.817, 15.694], [1.628, 5.521, 15.777], [-5.554, 4.193, 15.839], [-2.372, 6.946, 15.849], [3.215, 3.717, 16.92], [-0.783, 5.076, 16.98], [0.008, 0.988, 16.976], [-3.94, 2.317, 16.911], [-3.144, 4.618, 18.369], [0.783, 3.26, 18.403], [0.003, 7.408, 18.347], [4.018, 6.044, 18.378], [3.208, 3.717, 19.639], [-0.776, 5.118, 19.744], [0.01, 0.961, 19.746], [-3.983, 2.344, 19.621], [-2.383, 6.943, 21.033], [1.623, 5.535, 21.019], [-5.582, 4.191, 21.02], [-1.566, 2.821, 21.032], [3.215, 3.7, 22.424], [-0.771, 5.122, 22.495], [-0.009, 0.953, 22.495], [-3.968, 2.336, 22.253]]}, "structure_relaxed_in_r2scan": {"lattice_angstrom": [[6.377, 5.523, 0.0], [-7.971, 2.761, 0.0], [-3.985, 0.487, 39.497]], "species": ["Sn", "Sn", "Sn", "Sn", "Ir", "Ir", "Ir", "Ir", "Sn", "Sn", "Sn", "Sn", "Sn", "Ga", "Ga", "Ga", "N", "Ga", "Ga", "Ga", "Ga", "N", "N", "N", "N", "N", "N", "Ga", "Ga", "Ga", "Ga", "Ga", "Ga", "N", "N", "N", "N", "N", "N", "N", "Ga", "Ga", "Ga", "Ga", "Ga", "Ga", "Ga", "Ga", "N", "N", "N", "N", "N", "N", "N", "Ga", "Ga", "Ga", "Ga", "Ga", "Ga", "Ga", "N", "N", "N", "N", "N", "N", "N", "Ga", "Ga", "Ga", "Ga", "Ga", "Ga", "Ga", "N", "N", "N", "N", "N", "N", "N", "Ga", "Ga", "Ga", "Ga", "Ga", "Ga", "Ga", "N", "N", "N", "N", "N", "N", "N", "Ga", "Ga", "Ga", "Ga", "Ga", "Ga", "Ga", "N", "N", "N", "N", "N", "N", "N", "Ga", "Ga", "Ga", "Ga", "Ga", "Ga", "Ga", "N", "N", "N", "N", "N", "N", "N", "Ga", "Ga", "Ga", "Ga", "Ga", "Ga", "Ga", "N", "N", "N", "N", "N", "N", "N", "Ga", "Sn", "Sn", "Ir", "Sn", "Sn", "Sn", "Ir", "Ir", "Ir", "Sn", "Sn", "Sn", "Sn", "Ir", "Ir", "Ir", "Ir", "Sn", "Sn", "Sn", "Sn", "Ir", "Ir", "Ir", "Ir", "Sn", "Sn", "Sn", "Sn", "Ir", "Ir", "Ir", "Ir"], "cartesian_positions_angstrom": [[-3.131, 5.549, -16.092], [0.83, 4.233, -15.96], [-6.353, 2.657, -15.947], [-2.513, 1.415, -15.909], [-0.015, 1.837, -14.936], [3.352, 4.648, -14.366], [-0.834, 5.821, -14.357], [-4.118, 3.34, -14.361], [1.604, 6.448, -13.453], [1.943, 2.443, -13.366], [-1.476, 3.256, -13.359], [5.94, 5.366, -13.363], [-3.2, 5.524, -13.074], [1.605, 2.752, -10.765], [-1.599, 2.781, -10.769], [6.354, 5.516, -10.767], [1.587, 6.442, -10.135], [-3.195, 5.522, -10.563], [-0.035, 5.517, -10.72], [-4.774, 2.786, -10.743], [3.2, 5.502, -10.753], [-6.381, 3.66, -10.075], [0.014, 3.69, -10.068], [-1.619, 0.933, -10.074], [-3.207, 3.655, -10.013], [3.166, 3.709, -10.016], [-1.572, 6.446, -10.013], [-6.382, 3.674, -8.12], [0.003, 3.682, -8.114], [-1.604, 0.926, -8.121], [-3.197, 3.666, -8.077], [-1.584, 6.448, -8.075], [3.172, 3.695, -8.079], [-4.796, 2.748, -7.46], [3.178, 5.537, -7.46], [0.011, 5.52, -7.459], [-1.589, 2.763, -7.46], [1.588, 2.751, -7.46], [-0.01, 0.008, -7.462], [-3.194, 5.523, -7.46], [1.59, 6.443, -8.124], [-4.79, 2.757, -5.507], [-3.191, 5.523, -5.507], [-1.593, 2.761, -5.51], [0.004, 5.521, -5.507], [-0.004, 0.004, -5.511], [1.591, 2.758, -5.51], [3.185, 5.529, -5.508], [-6.38, 3.681, -4.868], [3.185, 3.684, -4.872], [-3.192, 3.68, -4.872], [-1.594, 6.443, -4.872], [-1.597, 0.922, -4.868], [-0.0, 3.681, -4.868], [1.592, 6.443, -4.864], [-6.377, 3.682, -2.917], [3.188, 3.682, -2.917], [-3.188, 3.682, -2.917], [-1.594, 6.443, -2.917], [-1.594, 0.92, -2.917], [0.0, 3.682, -2.917], [1.594, 6.443, -2.917], [-4.783, 2.761, -2.277], [-3.188, 5.522, -2.277], [-1.594, 2.761, -2.277], [0.0, 5.522, -2.277], [0.0, 0.0, -2.277], [1.594, 2.761, -2.277], [3.188, 5.522, -2.277], [-4.783, 2.761, -0.32], [-3.188, 5.522, -0.32], [-1.594, 2.761, -0.32], [0.0, 5.522, -0.32], [0.0, 0.0, -0.32], [1.594, 2.761, -0.32], [3.188, 5.522, -0.32], [-6.377, 3.682, 0.32], [3.188, 3.682, 0.32], [-3.188, 3.682, 0.32], [-1.594, 6.443, 0.32], [-1.594, 0.92, 0.32], [0.0, 3.682, 0.32], [1.594, 6.443, 0.32], [-6.377, 3.682, 2.277], [3.188, 3.682, 2.277], [-3.188, 3.682, 2.277], [-1.594, 6.443, 2.277], [-1.594, 0.92, 2.277], [0.0, 3.682, 2.277], [1.594, 6.443, 2.277], [-4.783, 2.761, 2.917], [-3.188, 5.522, 2.917], [-1.594, 2.761, 2.917], [0.0, 5.522, 2.917], [0.0, 0.0, 2.917], [1.594, 2.761, 2.917], [3.188, 5.522, 2.917], [-4.78, 2.761, 4.875], [-3.184, 5.524, 4.874], [-1.594, 2.762, 4.874], [-0.002, 5.523, 4.875], [0.0, 0.003, 4.877], [1.594, 2.76, 4.874], [3.187, 5.527, 4.872], [-6.372, 3.68, 5.512], [3.19, 3.685, 5.492], [-3.187, 3.683, 5.509], [-1.592, 6.448, 5.512], [-1.597, 0.922, 5.51], [-0.0, 3.683, 5.508], [1.591, 6.443, 5.512], [3.191, 3.688, 7.44], [1.584, 6.435, 7.472], [-0.004, 3.679, 7.469], [-3.178, 3.683, 7.47], [-6.361, 3.678, 7.472], [-1.606, 0.93, 7.471], [-1.593, 6.458, 7.474], [1.607, 2.763, 8.073], [-3.191, 5.534, 8.076], [-0.003, 0.026, 8.101], [3.176, 5.516, 8.095], [-0.015, 5.516, 8.116], [-4.761, 2.75, 8.115], [-1.591, 2.764, 8.113], [1.638, 2.756, 10.02], [-3.197, 5.564, 10.028], [-0.02, 0.071, 10.059], [3.139, 5.494, 10.058], [-4.722, 2.726, 10.079], [-0.041, 5.496, 10.086], [-1.588, 2.759, 10.091], [-6.315, 3.67, 10.647], [-1.614, 6.518, 10.653], [3.193, 3.674, 10.701], [0.035, 3.621, 10.695], [-3.134, 3.743, 10.704], [-1.681, 0.932, 10.71], [1.536, 6.398, 10.732], [1.25, 6.148, 12.718], [-1.874, 6.952, 12.777], [-5.849, 3.729, 12.768], [3.257, 3.622, 12.836], [0.483, 3.346, 12.855], [-2.948, 4.244, 12.877], [4.095, 6.299, 12.883], [-4.052, 2.306, 14.161], [-0.71, 5.146, 14.195], [-0.042, 0.989, 14.203], [-1.568, 2.836, 15.617], [1.618, 5.554, 15.722], [-5.533, 4.181, 15.8], [-2.362, 6.958, 15.836], [3.195, 3.732, 16.78], [-0.792, 5.084, 16.925], [0.005, 1.002, 16.902], [-3.915, 2.332, 16.858], [-3.176, 4.644, 18.29], [0.811, 3.264, 18.268], [-0.009, 7.406, 18.259], [4.009, 6.018, 18.296], [3.21, 3.718, 19.527], [-0.752, 5.106, 19.622], [0.042, 0.969, 19.618], [-3.984, 2.336, 19.489], [-2.316, 6.958, 20.908], [1.647, 5.551, 20.901], [-5.539, 4.194, 20.895], [-1.514, 2.824, 20.885], [3.255, 3.72, 22.232], [-0.78, 5.14, 22.343], [-0.003, 0.962, 22.339], [-3.905, 2.356, 22.065]]}}], "notes_on_the_results": {"notes": ["the search could add or remove atoms at the chemical potentials given, as if from a reservoir, and the interface energy includes what that gained; had the two crystals been their only source, with pure elements left over, the same cells would give 1.65 J/m², or less if those elements reacted in turn"]}, "run_times": ["structure search with the learned potential PET-MAD, 2 runs (173 to 195 atoms): 865 to 1,194 s each on 16 vCPUs (AMD EPYC).", "r²SCAN relaxation in our DFT code, 2 runs (173 to 195 atoms): 305 to 618 s each on 16 vCPUs (Intel Xeon).", "r²SCAN single point in our DFT code (195 atoms): 1,874 s on 16 vCPUs (Intel Xeon).", "r²SCAN single point in our DFT code (173 atoms): 253 s on 16 vCPUs (Intel Xeon)."]}